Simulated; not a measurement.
{"formula": "CuPSe", "space_group": "Pnma", "property": "relaxed structure and formation energy", "method": {"name": "r²SCAN", "program": "dft", "known_error": "On compounds other than oxides and halides in our tests, it missed measured formation enthalpies by 0.06 eV per atom and volumes by 1.6% on average."}, "notes": ["A learned potential took the relaxation's first steps, and DFT finished it. No distortion of lower symmetry was looked for, except any that an order of spins or orbitals brings, so the crystal may be unstable against one.", "The hull is built from a list of measured and predicted phases of these elements, in the same method. Most of those were relaxed by a learned potential and then loosely by DFT, which in a few left the potential's cell as it was.", "In our tests the cohesive energies of 22 transition metals missed by 0.4 eV per atom on average, and a compound carries its elements' errors in proportion.", "The states at the Fermi level are averaged over about 0.1 eV.", "Our list of phases has no other structure of this formula, so none was compared.", "r²SCAN puts Cu's and Ag's filled d levels too high, so such a compound's gap is typically 0.6 to 1.1 eV too narrow, and can close."], "structure": {"cell": {"a": 11.522, "b": 3.723, "c": 5.409}, "sites": [["Cu", "4c", 0.1551, 0.25, 0.1081], ["P", "4c", 0.0109, 0.25, 0.3727], ["Se", "4c", 0.336, 0.25, 0.3277]], "relaxed_in": "r²SCAN", "before_relaxation": {"source": "a guess, made by putting other elements into another crystal's structure, and relaxing or resizing it with learned potentials", "space_group": "Pnma", "cell": {"a": 11.452, "b": 3.772, "c": 5.38}, "sites": [["Cu", "4c", 0.1543, 0.25, 0.1032], ["P", "4c", 0.0105, 0.25, 0.3727], ["Se", "4c", 0.3362, 0.25, 0.3274]]}}, "values": {"formation_energy_eV_per_atom": -0.185, "energy_above_hull_meV_per_atom": 6, "cohesive_energy_eV_per_atom": 3.45, "band_gap_eV": 0.0, "states_at_fermi_level_per_eV_per_atom": 0.18, "unenhanced_sommerfeld_coefficient_mJ_per_K2_per_mol_of_atoms": 0.43, "density_g_per_cm3": 4.97, "volume_Å3_per_atom": 19.33, "magnetic_order": "none", "dimensions_of_bonding": 3, "is_polar": false, "nearest_neighbours_Å": {"Cu–P": 2.19, "P–Se": 2.29}, "neighbours": {"Cu": "1 P at 2.19 Å and 3 Se at 2.40 Å [CuPSe₃ tetrahedron, angles 102 to 116°]", "P": "1 Cu at 2.19 Å, 1 Se at 2.29 Å and 2 P at 2.33 Å", "Se": "1 P at 2.29 Å and 3 Cu at 2.40 Å"}, "shortest_distances_of_other_pairs_Å": {"Cu–Cu": 3.72}, "lowest_mixture_of_other_formulas": [{"formula": "Cu3PSe4", "space_group": "Pmn2_1", "share_of_atoms": 0.533, "formation_energy_eV_per_atom": -0.206, "structure_is_from": "the Materials Project"}, {"formula": "CuP2Se", "space_group": "Pbca", "share_of_atoms": 0.267, "formation_energy_eV_per_atom": -0.176, "structure_is_from": "OQMD"}, {"formula": "CuP2", "space_group": "P2_1/c", "share_of_atoms": 0.2, "formation_energy_eV_per_atom": -0.169, "structure_is_from": "the Materials Project"}], "energy_above_that_mixture_meV_per_atom": 6}, "notes_on_the_results": {"notes": ["The formation energy is relative to fcc Cu, black P (measured enthalpies start from red P or else from white P, which lies higher) and trigonal Se.", "The relaxed crystal is itself among the listed phases, one built by analogy with a form of CuAsSe.", "No lower state came from starting with parallel spins.", "It has no gap, as the valence and conduction bands overlap, by at least 0.26 eV."]}, "run_times": {"relaxation_and_ground_state": ["The learned potential PET-MAD, first guess at the structure, which DFT may not use (12 atoms): 12 s on 4 vCPUs (AMD EPYC).", "r²SCAN single point, 5 runs (12 atoms): from 13 s (140 k-points, light settings) to 59 s (140 k-points, spin-polarised, light settings) on 4 vCPUs (AMD EPYC), summing to 2.5 min.", "r²SCAN relaxation (12 atoms, 180 k-points, 5 steps): 27 s on 16 vCPUs (AMD EPYC).", "r²SCAN single point with band energies, 4 runs (12 atoms, 216 k-points): from 9 s (bands at 57 k-points) to 34 s (bands at 576 k-points) on 16 vCPUs (AMD EPYC), summing to 72 s.", "Together these used 37 vCPU-minutes."]}}